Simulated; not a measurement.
{"formula": "AcHBrCl", "space_group": "R3m", "property": "orbital make-up of the electronic states", "method": {"name": "r²SCAN+rVV10, with Löwdin's projections of the states", "program": "our DFT code", "known_error": "In our tests on 61 crystals, our DFT code and VASP agreed within 0.05 eV on a centre and 1 point on a share nine times in ten, but another choice of orbitals often changes a share by 10 to 60% of itself, and typically moves a centre by 0.1 eV, or by 0.3 for an early metal's d and 0.7 for a metal's p."}, "notes": ["Our DFT code projects the states on free atoms' orbitals, made orthogonal by Löwdin's method, and our own script averages over energy, so counts and shares are approximate.", "A shell's centre is the mean energy of the middle 80% of its filled states, over all its element's atoms, and its marks are the means around their 10% and 90% points. Its count includes its share of the bonds, so a formally empty shell has one too.", "Energies are from the valence-band top, and states are counted down to −12 eV, or −17 for Ac 6d, Br 4p and Cl 3p. A shell may have gaps between its marks, so its centre is a mean and needn't be a level. Weight in a distant band can pull a mark far out, and the centre too.", "The shares of the highest filled and the lowest empty state are means over any states that are degenerate with them. Those within 0.3 eV can differ, since a flatter band nearby can outweigh that state.", "The rest of the states lies in shells that aren't named, such as most elements' outer s, or in no orbital, as between the atoms. Most metals' empty p shells aren't projected on, so their neighbours' counts and shares take in part of that weight.", "The d shell of Ac is wide enough to take in part of the neighbours' states, so its weight in the filled states can be too high.", "The f shell of Ac is empty in the free atom, so its count is mixed in from other states, and its weight in the filled states depends much on the projection.", "r²SCAN puts the empty f levels of Ac too low, so their share of the lowest empty states can be too high.", "These states are calculated without spin–orbit coupling, which would split Br 4p.", "The remaining notes are on the crystal's structure and ground state.", "The gap of a halide in r²SCAN+rVV10 is typically 25 to 35% too narrow, by our tests."], "structure": {"cell": {"a": 4.258, "c": 19.942}, "sites": [["Ac", "3a", 0, 0, 0], ["H", "3a", 0, 0, 0.3342], ["Br", "3a", 0, 0, 0.7675], ["Cl", "3a", 0, 0, 0.5786]], "relaxed_in": "r²SCAN+rVV10", "starting_structure": "a calculated one from the Alexandria database"}, "values": {"filled_shells": {"Ac 6d": {"electrons_per_atom": 1.7, "centre_eV": null, "lower_mark_eV": null, "upper_mark_eV": -0.1}, "Ac 5f": {"electrons_per_atom": 0.4, "centre_eV": -1.01, "lower_mark_eV": -2.4, "upper_mark_eV": -0.1}, "H 1s": {"electrons_per_atom": 1.1, "centre_eV": -0.56, "lower_mark_eV": -2.7, "upper_mark_eV": -0.1}, "Br 4p": {"electrons_per_atom": 5.3, "centre_eV": -1.19, "lower_mark_eV": -2.3, "upper_mark_eV": -0.5}, "Cl 3p": {"electrons_per_atom": 5.3, "centre_eV": -1.94, "lower_mark_eV": -2.7, "upper_mark_eV": -0.9}}, "shares_within_0.3_eV_of_the_valence_band_top_percent": {"H 1s": 38, "Br 4p": 23, "Ac 6d": 19, "Cl 3p": 10, "Ac 5f": 7, "the rest": 4}, "shares_within_0.3_eV_of_the_conduction_band_bottom_percent": {"Ac 6d": 60, "Ac 5f": 6, "Cl 3p": 2, "Br 4p": 1, "H 1s": 1, "the rest": 30}, "shares_of_the_highest_filled_state_percent": {"Br 4p": 37, "H 1s": 30, "Cl 3p": 12, "Ac 6d": 11, "Ac 5f": 8, "the rest": 3}, "shares_of_the_lowest_empty_state_percent": {"Ac 6d": 61, "Ac 5f": 7, "Cl 3p": 2, "H 1s": 1, "the rest": 29}}, "ground_state": {"method": "r²SCAN+rVV10", "program": "our DFT code", "energy_above_hull_meV_per_atom": 9, "magnetic_order": "none"}, "notes_on_the_results": {"notes": ["Part of Ac 6d lies far down, among the s bands, which pull its lower mark down to −13.3 eV, and can pull its centre too, which comes out at −2.65 eV, so neither is given as a value."]}, "run_times": {"this_property": ["Our DFT code, r²SCAN+rVV10 single point with density of states (4 atoms, 7×7×7 k-mesh, 15×15×15 k-mesh for the density of states): 14 s on 16 vCPUs (AMD EPYC)."]}}